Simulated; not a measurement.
{"property": "capture of carriers at a defect's level", "host": "silicon", "formula": "Si", "space_group": "Fd-3m", "defect": "S on a site of Si next to S on a site of Si", "symbol": "S_Si–S_Si", "level": "(+2/+1)", "series": ["Capture at the levels of S_Si–S_Si in silicon", "Capture at the (+2/+1) level of S_Si in silicon, alone and with a neighbouring defect"], "method": "Every value is calculated by DFT, and not measured, in our plane-wave PAW DFT code. Each is under its method's name: the screened hybrid HSE06; DD-r²SCAN, which is r²SCAN with a share of 1/ε∞ = 0.089 of unscreened exact exchange; the middle-range hybrid HISS; or plain r²SCAN, whose gap is too narrow. The cell has 216 sites, on r²SCAN's lattice, with a shifted 2×2×2 k-mesh and smooth cutoffs centred on 300 eV (HSE06 and HISS) and 330 eV (DD-r²SCAN and r²SCAN). Each charge's start came from a search of many sites, shapes and spins in r²SCAN and HSE06, on an earlier build. HSE06 relaxed those starts. To find two states that a downhill path joins, one charge's structure is then given the other charge and relaxed. Each method relaxed both states at those spins, and followed each along the line through the minima, with closed shells kept unpolarised. Lower electronic states were searched for at both minima's structures, and not at the other points. The points take a looser SCF tolerance than the default, which moved a test's energy by under 0.2 meV. Where the carrier leaves its orbital on the defect, the difference of the two curves is extended as a straight line. Levels have Kumagai and Oba's correction (Phys. Rev. B 89, 195205), and count from that method's own band edges. Cross-sections follow Alkauskas, Yan and Van de Walle (Phys. Rev. B 90, 075202), on each method's anharmonic curves. All take HSE06's electron–phonon coupling with the bands within 26 meV of the edge, uncorrected for the cell's charge, and a point charge's Sommerfeld factor at HSE06's harmonic mean mass. That analysis is by our own code. There is no spin–orbit coupling, dispersion term, vibrational entropy or narrowing of the gap by vibrations.", "lab_check": {"result": "This kind missed most of the marks that were set before it was compared with measurements. Only its levels passed. The figures are HSE06's, mostly for Si, Ge and GaN, and no gate oxide or silicon nitride was checked.", "levels": "Passed in HSE06 and DD-r²SCAN, and missed in the other two. 55 of 57 were found, and missed by 0.13 eV on average (10% of the gap), and by up to 0.67. DD-r²SCAN's missed by 0.13, HISS's by 0.18 and r²SCAN's by 0.28. Differences within a host missed by 0.14 eV, which is 90% of their mean size, though those over 0.2 eV had the right sign in 93% of pairs. The only three in oxides (Ga₂O₃ and ZnO) were all about 0.4 eV too shallow (34 to 71% of their depth). HSE06's gaps of GaN and AlN are 8% too narrow, and the other hybrids' 5 to 16% too wide. Oxides' gaps may be further off.", "relaxation_energies": "Missed. 20 were too large by 0.17 eV on average (53% of the measured mean), as an offset and not a factor, and the other hybrids' were larger still. In GaN about 0.07 eV of that comes from how the measured ones are defined. Changes within a host were good to 28%, and those over 0.1 eV had the right sign in 96% of pairs. Ten phonon energies were 37% too low, largely as they leave out the ions beyond the cell.", "light": "Missed. All 16 energies were too low, by 0.45 eV on average (17%; DD-r²SCAN's missed by 12% and HISS's by 11%) and by up to 1.3 in ZnO, though changes over 0.2 eV within a host all had the right sign. Ten widths in GaN were within 11% on average, but their order was unreliable.", "cross_sections": "Missed badly. 30 of 44 got a value. The 16 that release under three times their relaxation energy were off by a median factor of 10, and by up to 10⁵. The other 14 were off by a median factor of about 6,000, and by up to 10¹⁰ or more, nearly all too low, as were all 7 at attractive centres.", "barriers": "Missed. The cross-sections' own had a value for only 11, which missed by 0.02 eV on average, or as much as their size. Of the 16 classical barriers on the curves, 8 were under 0.1 eV, and the rest were 0.12 to 2.3 eV. So a high barrier or a small cross-section here doesn't show that the real capture is slow."}, "known_error": "A random sample, of 69 levels of 25 defects, was repeated in HSE06 in a cell about twice as large, at one k-point. In gaps over 2 eV the levels moved by 0.3% of the gap on average, the relaxation energies by 1.5% of their mean and the barriers by 5% of theirs. In narrower gaps those were 1.3%, 7% and 27%, the last mostly in a few cases. Cross-sections typically moved under twofold, but at worst by over 10⁵ (in Ge). By the later, fuller set of those repeats, about one in nine distances between the minima, and one in seven Huang–Rhys factors, moved by 10% or more. Searching 26 crossings in all coordinates changed their barriers by about 20% of their mean, and lowered 5 by over 0.1 eV. In a small cell, VASP's HSE06 repeated 172 sums of the two relaxation energies to 0.3% of their mean in the wider gaps, and to 0.5% in the narrower. In one more it ended in another electronic state, and was 55% higher. A barrier that rests on an extended curve is rough. Searching 61 defects again, with three times the random moves, found a lower state at 7 of their 183 stable charges (4%).", "definitions": "Q is the mass-weighted distance along the straight line from the higher charge's minimum (x = 0) to the lower's (x = 1). A charge's relaxation energy is its energy at the other's structure above its own minimum. Its phonon energy is from the cell's curvature along Q about that minimum, and its Huang–Rhys factor counts the phonons in its relaxation. A barrier on the curves is the least classical energy at which the two states meet, with the carrier at its band's edge. Tunnelling or a crossing off the line can make a real activation energy far lower, and a repulsive centre's field adds to it. Marcus's is (released − λ)²/4λ, for the mean relaxation energy λ, where the two are within twofold. A capture is inverted if it releases more than the final charge's relaxation energy. Light's energies are vertical ones, between the level and that band's edge. They're given where they lie in the gap and both charges keep the carrier on the defect, and don't show that it glows. A width is at half height, for a Gaussian. It takes one vibration along the line for all those in the cell, and so is narrower than they would give wherever soft and stiff ones both take part. A cross-section is for direct capture by many phonons alone, into one final structure, and is the coefficient over √(3kT/m), with the density-of-states mass. It leaves out capture through excited or hydrogen-like states, other vibrations, Auger capture and light, so a real one can be far larger. The carrier is taken to be in its band, though many oxides trap holes by themselves. A host's atom between the sites, with an empty site beside it, has sometimes just swung aside by about 1 Å, with its bonds whole. A small v is a vacancy.", "notes_with_values_in_HSE06_unless_they_name_another_method": ["Some of these results are doubtful; see the notes after them."], "band_gap_eV": {"HSE06": 1.14, "DD-r²SCAN": 1.15, "HISS": 1.42, "r²SCAN": 0.77}, "level_above_valence_band_eV": {"HSE06": 0.79, "DD-r²SCAN": 0.72, "HISS": 1.07, "r²SCAN": 0.44}, "distance_between_the_minima_u½Å": {"HSE06": 0.53, "DD-r²SCAN": 0.57, "HISS": 0.5, "r²SCAN": 0.52}, "longest_move_of_an_atom_Å": {"HSE06": 0.02, "DD-r²SCAN": 0.03, "HISS": 0.02, "r²SCAN": 0.02}, "states": [{"charge": 2, "net_spin_μB": 0, "structure_in_HSE06": "One S lies 0.39 Å from a 4-fold site of Si, with 3 Si at 2.29 Å. One S lies 0.39 Å from a 4-fold site of Si, with 3 Si at 2.29 Å. Those two atoms are 3.14 Å apart.", "relaxation_energy_eV": {"HSE06": 0.02, "DD-r²SCAN": 0.02, "HISS": 0.02, "r²SCAN": 0.02}, "phonon_energy_meV": {"HSE06": 25, "DD-r²SCAN": 25, "HISS": 26, "r²SCAN": 25}, "Huang_Rhys_factor": {"HSE06": 0.85, "DD-r²SCAN": 0.96, "HISS": 0.78, "r²SCAN": 0.8}}, {"charge": 1, "net_spin_μB": 1, "structure_in_HSE06": "One S lies 0.40 Å from a 4-fold site of Si, with 3 Si at 2.30 Å. One S lies 0.40 Å from a 4-fold site of Si, with 3 Si at 2.30 Å. Those two atoms are 3.15 Å apart.", "relaxation_energy_eV": {"HSE06": 0.02, "DD-r²SCAN": 0.02, "HISS": 0.02, "r²SCAN": 0.02}, "phonon_energy_meV": {"HSE06": 24, "DD-r²SCAN": 24, "HISS": 26, "r²SCAN": 24}, "Huang_Rhys_factor": {"HSE06": 0.82, "DD-r²SCAN": 0.94, "HISS": 0.76, "r²SCAN": 0.78}}], "electron_capture": {"reaction": "S_Si–S_Si(+2) + e⁻ → S_Si–S_Si(+1)", "centre": "attractive", "energy_released_eV": {"HSE06": 0.35, "DD-r²SCAN": 0.43, "HISS": 0.35, "r²SCAN": 0.34}, "barrier_rests_on_an_extended_curve_in": "HSE06, DD-r²SCAN, HISS and r²SCAN", "barrier_on_the_curves_eV": {"HSE06": "1.4 to 2.3, by where the extension begins", "DD-r²SCAN": "over 2.5", "HISS": "1.5 to 2.4, by where the extension begins", "r²SCAN": "1.4 to 2.3, by where the extension begins"}, "Marcus's_barrier_eV": {"HSE06": 1.32, "DD-r²SCAN": 1.78, "HISS": 1.33, "r²SCAN": 1.31}, "emitted_light_eV": {"HSE06": 0.33, "DD-r²SCAN": 0.41, "HISS": 0.33, "r²SCAN": 0.32}, "its_width_at_0_K_eV": {"HSE06": 0.05, "DD-r²SCAN": 0.05, "HISS": 0.05, "r²SCAN": 0.05}, "absorbed_light_that_frees_the_carrier_eV": {"HSE06": 0.37, "DD-r²SCAN": 0.45, "HISS": 0.37, "r²SCAN": 0.36}, "doubts_on_the_cross_section": "An attractive centre often captures much faster through its hydrogen-like states.", "direct_multiphonon_cross_section_at_300_K_cm²": {"DD-r²SCAN": "under 1e-24"}, "in_HSE06": {"coupling_eV_per_u½Å": 0.033, "coupling_taken_at": "S_Si–S_Si(+2)", "Sommerfeld_factor_at_300_K": 15.0}}, "hole_capture": {"reaction": "S_Si–S_Si(+1) + h⁺ → S_Si–S_Si(+2)", "centre": "repulsive", "energy_released_eV": {"HSE06": 0.79, "DD-r²SCAN": 0.72, "HISS": 1.07, "r²SCAN": 0.44}, "barrier_on_the_curves_eV": {"HSE06": "over 2.5", "DD-r²SCAN": "over 2.5", "HISS": "over 2.5", "r²SCAN": 1.72}, "Marcus's_barrier_eV": {"HSE06": "over 2.5", "DD-r²SCAN": "over 2.5", "HISS": "over 2.5", "r²SCAN": 2.25}, "emitted_light_eV": {"HSE06": 0.77, "DD-r²SCAN": 0.69, "HISS": 1.05, "r²SCAN": 0.42}, "its_width_at_0_K_eV": {"HSE06": 0.06, "DD-r²SCAN": 0.06, "HISS": 0.06, "r²SCAN": 0.05}, "absorbed_light_that_frees_the_carrier_eV": {"HSE06": 0.81, "DD-r²SCAN": 0.74, "HISS": 1.09, "r²SCAN": 0.45}, "doubts_on_the_cross_section": "In HSE06 the capture releases over three times its relaxation energy, where one vibration gives far too little, and other routes usually take over.", "direct_multiphonon_cross_section_at_300_K_cm²": {"HSE06": "under 1e-24", "DD-r²SCAN": "under 1e-24", "HISS": "under 1e-24", "r²SCAN": "under 1e-24"}, "in_HSE06": {"coupling_eV_per_u½Å": 0.0046, "coupling_taken_at": "S_Si–S_Si(+2)", "Sommerfeld_factor_at_300_K": 0.042}}, "agreement_between_methods": {"the_level_lies": {"in the gap's upper half": "HSE06, DD-r²SCAN, HISS and r²SCAN"}, "the_electron's_capture_is": {"inverted": "HSE06, DD-r²SCAN, HISS and r²SCAN"}, "the_hole's_capture_is": {"inverted": "HSE06, DD-r²SCAN, HISS and r²SCAN"}, "range_of_λ_among_the_hybrids_as_percent_of_its_mean": 16}, "atoms_in_HSE06": {"orbital_that_takes_the_carrier": "By Löwdin's projections at x = 0.5 and one k-point, which can make like atoms differ, it has 6% on Si3 (mostly p), 6% on Si1 (mostly p), 6% on Si4 (mostly p) and 6% on Si6 (mostly p), and 23% on the half of the atoms that is furthest from the defect.", "bonds_and_near_distances_that_change_most_Å_from_+2_to_+1": ["Si3–Si11 2.371 → 2.360", "Si6–Si9 2.371 → 2.360", "Si8–Si2 2.371 → 2.360", "Si3–Si12 2.371 → 2.360", "Si10–Si4 2.371 → 2.360", "Si7–Si5 2.371 → 2.360"], "columns": "atom | place at x = 0, in Å from the defect's middle | move to x = 1, in Å | moments at x = 0 and 1, in μB", "nearest_atoms": ["S1 | 0.91 0.91 -0.91 | 0.00 0.00 0.00 | 0.00 0.03", "S2 | -0.91 -0.91 0.91 | 0.00 0.00 0.00 | 0.00 0.03", "Si1 | -2.12 -2.12 -0.61 | 0.01 0.01 -0.02 | 0.00 0.04", "Si2 | 0.61 -2.12 2.12 | 0.02 0.01 -0.01 | 0.00 0.04", "Si3 | -2.12 0.61 2.12 | 0.00 0.02 -0.01 | 0.00 0.04", "Si4 | 2.12 -0.61 -2.12 | 0.00 -0.02 0.01 | 0.00 0.04", "Si5 | -0.61 2.12 -2.12 | -0.02 -0.01 0.01 | 0.00 0.04", "Si6 | 2.12 2.12 0.61 | -0.01 -0.01 0.02 | 0.00 0.04", "Si7 | -1.99 3.38 -0.67 | -0.01 0.00 0.00 | 0.00 0.01", "Si8 | 2.00 -3.38 0.67 | 0.01 0.00 0.00 | 0.00 0.01", "Si9 | 0.67 3.38 1.99 | 0.00 0.00 0.01 | 0.00 0.01", "Si10 | 3.38 -1.99 -0.67 | 0.00 -0.01 0.00 | 0.00 0.01", "Si11 | -3.38 2.00 0.66 | 0.00 0.01 0.00 | 0.00 0.01", "Si12 | -0.66 2.00 3.38 | 0.00 0.01 0.00 | 0.00 0.01"]}, "curves_in_HSE06": {"columns": "x | Q in u½Å | the cell's energy in eV above its own minimum, of S_Si–S_Si(+2) | of S_Si–S_Si(+1). Brackets mark a point that the curve leaves out, as one charge's electrons are changing their state there or before it, and a dash one that wasn't obtained.", "points": ["-11.18 | -5.95 | 2.596 | –", "-8.18 | -4.36 | 1.398 | (1.608)", "-5.35 | -2.85 | 0.599 | (0.775)", "-2.58 | -1.37 | 0.139 | 0.250", "0.00 | 0.00 | 0.000 | 0.020", "0.50 | 0.27 | 0.005 | 0.005", "1.00 | 0.53 | 0.021 | 0.000", "3.65 | 1.94 | 0.282 | 0.142", "6.45 | 3.43 | 0.879 | 0.603", "9.28 | 4.94 | 1.816 | 1.402", "12.25 | 6.52 | 3.157 | 2.601"]}, "host_crystal": {"primitive_cell_Å": ["0.0000 2.7221 -2.7221", "-2.7221 -2.7221 0.0000", "0.0000 2.7221 2.7221"], "supercell_matrix": [[-3, -6, -3], [-3, 0, 3], [-3, 0, -3]], "nearest_image_Å": 16.3, "means_over_directions_in_HSE06": {"optical_permittivity": 11.22, "static_permittivity": 11.2}, "masses_of_one_band_and_valley_in_HSE06": {"electron": {"density_of_states": 0.32, "harmonic_mean": 0.26}, "hole": {"density_of_states": 0.57, "harmonic_mean": 0.22}}}, "notes_on_the_results": {"notes_with_values_in_HSE06_unless_they_name_another_method": ["In r²SCAN the carrier's orbital reaches across much of the cell, so its values may depend on the cell's size."]}, "run_times": ["HSE06 relaxation and search for lower electronic states in our DFT code, 3 runs (216 atoms): 25 to 32 s each on one H100.", "HSE06 in our DFT code: both charges' relaxations, the points of both curves, and the searches for lower electronic states (216 atoms): 221 s on one H100.", "HSE06 relaxation of the perfect supercell, and band edges in the primitive cell, in our DFT code (216 atoms): 23 s on one H200.", "HSE06 electron–phonon couplings with the band edges in our DFT code (216 atoms): 237 s on one H100.", "DD-r²SCAN in our DFT code: both charges' relaxations, the points of both curves, and the searches for lower electronic states (216 atoms): 299 s on one H100.", "DD-r²SCAN relaxation of the perfect supercell, and band edges in the primitive cell, in our DFT code (216 atoms): 18 s on one H200.", "HISS in our DFT code: both charges' relaxations, the points of both curves, and the searches for lower electronic states (216 atoms): 235 s on one H100.", "HISS relaxation of the perfect supercell, and band edges in the primitive cell, in our DFT code (216 atoms): 29 s on one H100.", "r²SCAN in our DFT code: both charges' relaxations, the points of both curves, and the searches for lower electronic states (216 atoms): 2,029 s on 32 vCPUs (AMD EPYC 9755).", "r²SCAN relaxation of the perfect supercell, and band edges in the primitive cell, in our DFT code (216 atoms): 31 s on 32 vCPUs (AMD EPYC)."]}